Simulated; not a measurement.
{"formula": "Ba8Ni2Au", "space_group": "C2/m", "property": "electric field gradients and quadrupole couplings", "method": {"name": "r²SCAN", "program": "our DFT code", "known_error": "These runs use's own PAW data, which differ from the ground state's."}, "notes": ["The gradients are for atoms at rest. Vzz is the tensor's principal value of largest size. A coupling is the size of eQVzz/h, for the isotope's tabulated quadrupole moment Q (Stone, IAEA, INDC(NDS)-0833, 2021). A site's number counts its element's sites in the structure's order.", "Spin–orbit coupling is left out, which can move the gradients at and beside Au. In our tests it moved some heavy elements' by next to nothing, and Bi's in Bi₂Se₃ by over half."], "caution": "Some of these results are doubtful; see the notes after them.", "structure": {"cell": {"a": 14.281, "b": 11.018, "c": 6.801, "beta": 92.14}, "sites": [["Ba", "4i", 0.1795, 0, 0.7365], ["Ba", "4i", 0.3966, 0, 0.2549], ["Ba", "8j", 0.1101, 0.2271, 0.2372], ["Ni", "4i", 0.3887, 0, 0.7537], ["Au", "2a", 0, 0, 0]], "relaxed_in": "r²SCAN", "starting_structure": "a calculated one from the Alexandria database"}, "values": {"sites": {"Ba1": {"Vzz_1e21_V_per_m2": -8.76, "asymmetry": 0.25, "isotope": "137Ba", "quadrupole_coupling_size_MHz": 50.0, "highest_NQR_line_MHz": 25.3}, "Ba2": {"Vzz_1e21_V_per_m2": -6.57, "asymmetry": 0.41, "isotope": "137Ba", "quadrupole_coupling_size_MHz": 37.5, "highest_NQR_line_MHz": 19.3}, "Ba3": {"Vzz_1e21_V_per_m2": -7.18, "asymmetry": 0.32, "isotope": "137Ba", "quadrupole_coupling_size_MHz": 41.0, "highest_NQR_line_MHz": 20.8}, "Ni": {"Vzz_1e21_V_per_m2": -4.06, "asymmetry": 0.12, "isotope": "61Ni", "quadrupole_coupling_size_MHz": 15.9, "highest_NQR_line_MHz": 7.98}, "Au": {"Vzz_1e21_V_per_m2": 8.6, "asymmetry": 0.7, "Vzz_axis": "towards a neighbouring Ba", "isotope": "197Au", "quadrupole_coupling_size_MHz": 114, "highest_NQR_line_MHz": 61.3}}}, "ground_state": {"method": "r²SCAN", "program": "our DFT code", "energy_above_hull_meV_per_atom": null, "magnetic_order": "none"}, "notes_on_the_results": {"notes": ["By Löwdin's projections in our DFT code, Au's d orbitals hold 9.69 electrons, and dxy + dx²−y² − (dxz + dyz)/2 − dz² is +0.02, with z along the axis of Vzz. These counts move charge from anions to cations, so they compare only between sites with like neighbours, and to about 0.03 electron. A positive imbalance makes Vzz more positive, but uneven p orbitals, which aren't counted, often outweigh it.", "The gradient at Au is less sure than the known error says. Those of linear gold(I) were 11 to 38% too small, and those of square-planar gold(III) up to 1.9 mm/s off, most of all where the measured one is near zero.", "The gradient at Ni is less sure than the known error says. In our repeats of gradients over 0.3 × 10²¹ V/m² that passed our other checks, our DFT code's and VASP's sizes differed by over a quarter at 17 of 48 sites of Ni, against 4% of the sites of most other elements.", "At Ba1, Ba2, Ba3 and Ni, a coarser mesh of k-points may change the gradient by up to a quarter, or by 0.04 × 10²¹ V/m² where it is small.", "The remaining notes are on the crystal's structure and ground state.", "We don't give the energy above the hull, which is in doubt."]}, "run_times": {"this_property": ["Our DFT code, r²SCAN single point with electric field gradients (11 atoms, 360 k-points): 2.9 min on 4 vCPUs (Intel Xeon).", "Our DFT code, r²SCAN single point with electric field gradients on a coarser k-mesh as a check (11 atoms, 192 k-points): 64 s on 4 vCPUs (Intel Xeon).", "Our DFT code, r²SCAN single point (11 atoms, 192 k-points): 25 s on 16 vCPUs (AMD EPYC).", "Together these used 22 vCPU-minutes."]}}